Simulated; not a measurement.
{"formula": "RbK(O2)3", "space_group": "C2/m", "property": "relaxed structure and formation energy", "method": {"name": "r²SCAN", "program": "dft", "known_error": "On oxides and halides in our tests, it missed measured formation enthalpies by 0.07 eV per atom and volumes by 1% on average. Its competing phases and elements may have used any of our builds. Put on one zero, their energies agreed within 0.13 meV per atom in nine of ten, but about one magnetic run in fifty ended in another state."}, "notes": ["The hull is built from a list of measured and predicted phases of these elements, in the same method. Most of those were relaxed by a learned potential and then loosely by DFT, which in a few left the potential's cell as it was.", "A label such as O1 counts that element's sites, in the structure's order.", "The formation energy is relative to bcc Rb, bcc K and O₂ molecules.", "Its gap is called direct or indirect in the zone of the magnetic cell, which is twice as large as the crystal's primitive cell and folds its bands.", "Where the moments lie on non-metals, the gap in r²SCAN can be far narrower than a hybrid functional's.", "r²SCAN can choose the wrong magnetic order, or give one to a crystal that really has none."], "structure": {"cell": {"a": 7.988, "b": 5.49, "c": 6.55, "beta": 94.47}, "sites": [["Rb", "2a", 0, 0, 0], ["K", "2d", 0, 0.5, 0.5], ["O", "4i", 0.1571, 0, 0.4127], ["O", "4i", 0.1649, 0, 0.6071], ["O", "4i", 0.4565, 0, 0.0814]], "relaxed_in": "r²SCAN", "before_relaxation": {"source": "a calculated one from the Alexandria database", "space_group": "C2/m", "cell": {"a": 8.192, "b": 5.684, "c": 6.615, "beta": 94.1}, "sites": [["Rb", "2a", 0, 0, 0], ["K", "2d", 0, 0.5, 0.5], ["O", "4i", 0.1592, 0, 0.4109], ["O", "4i", 0.1655, 0, 0.6081], ["O", "4i", 0.4492, 0, 0.0734]]}}, "values": {"formation_energy_eV_per_atom": -0.726, "energy_above_hull_meV_per_atom": 0, "cohesive_energy_eV_per_atom": 3.06, "band_gap_eV": 0.26, "gap_is_direct": false, "least_direct_gap_eV": 0.28, "density_g_per_cm3": 2.56, "volume_Å3_per_atom": 17.9, "magnetic_order": "antiferromagnetic", "kind_of_order_is_decided_in_this_method": true, "net_moment_μB_per_formula_unit": 0.0, "dimensions_of_bonding": 3, "is_polar": false, "nearest_neighbours_Å": {"O–O": 1.27, "K–O": 2.74, "Rb–O": 2.82}, "neighbours": {"Rb": "10 O (8 at 2.82 to 2.98 and 2 at 3.64 Å) [4 more O at 4.09 to 4.14 Å]", "K": "14 O at 2.74 to 3.10 Å", "O1": "1 O at 1.27 Å, 3 K (1 at 2.75 and 2 at 3.09 Å) and 1 Rb at 2.89 Å", "O2": "1 O at 1.27 Å, 3 K (1 at 2.82 and 2 at 3.10 Å) and 1 Rb at 2.98 Å", "O3": "1 O at 1.32 Å, 1 K at 2.74 Å and 3 Rb (2 at 2.82 and 1 at 3.64 Å)"}, "lowest_mixture_of_other_formulas": [{"formula": "Rb(O2)2", "space_group": "Cmce", "share_of_atoms": 0.625, "formation_energy_eV_per_atom": -0.573, "structure_is_from": "Alexandria"}, {"formula": "KO2", "space_group": "Immm", "share_of_atoms": 0.375, "formation_energy_eV_per_atom": -0.945, "structure_is_by_analogy": true}], "energy_above_that_mixture_meV_per_atom": -14}, "notes_on_the_results": {"notes": ["DFT reaches this structure both by itself and after a learned potential has taken the relaxation's first steps. No distortion of lower symmetry was looked for, except any that an order of spins or orbitals brings, so the crystal may be unstable against one.", "Another structure of this formula, one from Alexandria in space group C2/m too, with much the same sites but 4% smaller in volume, lies 27 meV per atom above the crystal."]}, "run_times": {"relaxation_and_ground_state": ["The learned potential PET-MAD, first guess at the structure, which DFT may not use (8 atoms): 16 s on 4 vCPUs (Intel Xeon).", "r²SCAN single point, 21 runs (8 atoms): from 6 s (64 k-points, spin-polarised) to 38 s (144 k-points, spin-polarised, light settings) on 4 vCPUs (Intel Xeon), summing to 5.4 min.", "r²SCAN single point, 29 runs (spin-polarised): from 3 s (16 atoms, 72 k-points, light settings) to 36 s (16 atoms, 384 k-points) on 16 vCPUs, summing to 5.5 min.", "r²SCAN relaxation, 10 runs (spin-polarised): from 9 s (16 atoms, 72 k-points, 6 steps) to 21 s (8 atoms, 294 k-points, 8 steps) on 16 vCPUs, summing to 2.1 min.", "r²SCAN single point with band energies, 2 runs (16 atoms, 144 k-points, spin-polarised): 8 s (bands at 64 k-points) and 15 s (bands at 153 k-points) on 16 vCPUs.", "Together these used 2.5 vCPU-hours."]}}